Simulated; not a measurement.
{"formula": "CsK2CuO2", "space_group": "Pnnm", "property": "band gap", "method": {"name": "HSE06, without phonons or spin–orbit coupling, but for the values that name the coupling", "program": "dft", "known_error": "In our tests on 80 compounds of Cu or Ag, HSE06 missed the measured gap by 0.35 eV on average, and was usually too narrow."}, "notes": ["Coordinates of k are in the reciprocal axes of the conventional cell.", "The remaining notes are on the crystal's structure and ground state.", "r²SCAN binds monovalent Cu in oxides too weakly against divalent Cu and the metal, by about 0.1 eV for each Cu atom in our test against measurement. So it makes Cu₂O unstable against CuO and Cu, though the real one is stable."], "caution": "The crystal's structure or ground state is in some doubt; see the notes after the results.", "values": {"band_gap_eV": 3.03, "gap_type": "indirect", "valence_top_at": "zone-boundary point k = (0, 0.5, 0.5)", "conduction_bottom_at": "Γ", "least_direct_gap_eV": 3.18, "least_direct_gap_at": "Γ", "band_gap_with_spin_orbit_eV": 3.02}, "structure": {"cell": {"a": 5.835, "b": 10.424, "c": 4.597}, "sites": [["Cs", "2a", 0, 0, 0], ["K", "4g", 0.4362, 0.2324, 0], ["Cu", "2c", 0, 0.5, 0], ["O", "4g", 0.1975, 0.6312, 0]], "relaxed_in": "r²SCAN", "starting_structure": "a calculated one from the Alexandria database"}, "ground_state": {"method": "r²SCAN", "program": "dft", "energy_above_hull_meV_per_atom": 22, "band_gap_eV": 1.91, "magnetic_order": "none"}, "notes_on_the_results": {"notes": ["The gap with spin–orbit coupling is HSE06's, less the 0.01 eV that the coupling takes from the gap in r²SCAN on this structure.", "The remaining notes are on the crystal's structure and ground state.", "The crystal lies 22 meV per atom above another structure of this formula, one from our own calculations in space group Pnma."]}, "run_times": {"this_property": ["HSE06 single point with band energies (12 atoms, 40 k-points, bands at 7 k-points): 21 s on 16 vCPUs (Intel Xeon).", "r²SCAN+SOC single point with band energies (12 atoms, 36 k-points, with a search for the band edges over many further k-points): 12 s on 16 vCPUs (Intel Xeon).", "Together these used 8.8 vCPU-minutes.", "Of these, the runs added for a study of the band edges with spin–orbit coupling (methods run: r²SCAN+SOC) used 3.2 vCPU-minutes.", "A calculation may also rest on runs that weren't added for it."]}}